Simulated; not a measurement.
{"material": "amorphous SiO₂/largely crystalline HfO₂ with an oxide layer of 50% Al and 50% Dy", "family": "dipole layers between amorphous silica and largely crystalline hafnia", "design": {"dopant": "Al", "codopant": "Dy", "share": 50}, "added_cations_1e14_per_cm2": {"Al": 3.63, "Dy": 3.63}, "method": "Learned potentials made this structure. NEP89 quenched the two films, and PET-MAD relaxed them, and then, with every mass set to 25 u, melted the middle of the stack at 5000 K, held it at 3200 K for 4.5 ps, cooled it to 1400 K in 9 ps and then to 100 K, and relaxed it. r²SCAN in our DFT code at 500 eV (PAW, Γ point, dipole correction) then relaxed it for up to 12 steps, towards 0.12 eV/Å. Atoms tagged 0 stayed where the potentials put them, and those tagged 2 moved as one body. The undoped stacks' and crystalline oxides' values were calculated beforehand in our DFT code, with the same PAW files. A threshold shift is the vacuum step of a blank, which is the same stack with a layer of HfO₂, less this stack's. The learned potential is poor for open 4f shells, so it melted Y in place of Dy, and only the DFT relaxation tells the two apart. There Dy is trivalent, with its 4f electrons held in the core, so their levels are left out of the gap.", "check_against_measurements": "This method missed its check: for six elements, differences between mean shifts were 0.32 V off, where 0.25 was allowed and predicting no change gives 0.44. That supports a large change's direction, and not its size. The other quantities are unchecked. Measured with Al alone, in other stacks: +40 mV for each 10¹⁴/cm² (Suarez-Segovia et al., IEEE Electron Device Letters), and +0.12 V for 0.56 nm of its oxide (Zheng et al., IEEE Transactions on Electron Devices, 2022). Measured with Dy alone, in other stacks: about −0.25 V from a 1 nm cap, of which an unknown share reached the interface (Van Elshocht et al., Journal of Vacuum Science and Technology B 27, 209, 2009).", "limits": "There is no silicon channel, gate metal or fixed charge, and the layer was put at the interface by hand. The potentials have no explicit long-range electrostatics. PET-MAD's energies favour large dipoles more than r²SCAN's do, so it probably exaggerates differences between layers. The slab's free faces can set its gap. The melt's height is fixed by an assumed volume for each oxide, which the added thickness mostly repeats.", "note": "This is one small glass. Its step scatters from glass to glass by 0.6 to 1.2 V, depending on the layer, so only the mean of many is a prediction. A state's shares are as our DFT code divides it among the atoms, and another division would give other shares.", "caution": "Some of these results are doubtful; see the notes after them.", "zero_of_the_shifts": "The blank only adds HfO₂ to HfO₂, which should shift nothing, yet its vacuum step lies 0.26 ± 0.05 V from that of the stack with no layer, for an unknown cause. So the zero of these shifts is unsure by about that much, and those from the blank were mostly more negative than the measured ones. This layer's mean shift is negative from the blank and positive from the stack with no layer, so the calculation doesn't show which way it moves a threshold.", "threshold_shift_of_all_cells_V": {"mean": -0.203, "standard_error": 0.077, "cells": 127, "mean_from_the_stack_with_no_layer": 0.067}, "r2SCAN": {"vacuum_step_hafnia_less_silica_eV": -0.601, "slab_gap_eV": 4.463, "highest_filled_state_shares": {"O": 0.95, "Si": 0.0, "Hf": 0.05, "Dy": 0.0, "Al": 0.0}, "lowest_empty_state_shares": {"O": 0.41, "Si": 0.01, "Hf": 0.57, "Dy": 0.01, "Al": 0.0}, "threshold_shift_V": -1.327, "largest_force_left_eV_per_angstrom": 0.069, "dopants": {"Al": {"effective_coordination_number": 4.17, "oxygen_bond_angstrom": 1.789, "share_of_its_oxygens_on_Si": 0.31, "share_of_its_oxygens_on_Hf": 0.62}, "Dy": {"effective_coordination_number": 5.29, "oxygen_bond_angstrom": 2.278, "share_of_its_oxygens_on_Si": 0.33, "share_of_its_oxygens_on_Hf": 0.67}}, "Si_O_Si_bridges": 43, "oxygens_on_one_Si": 10, "O_O_bonds": 0}, "structure_from_the_learned_potentials": {"cell_angstrom": [10.5, 10.5, 29.0], "elements": "O O O O Si O O Si Si Si O O Si O O O O Si Si O O O O O Si Si O Si O O O O O Si Si Si O Si Si Si Si O O O O O O Si O O O O O O O O O O Si Si Si O O Si O O Si O O O Si O O O O O Hf O O Hf O O O O Hf O O O O O O O Hf O Hf O Hf O O Hf O O Hf Hf Hf Hf O Hf Hf O O Hf O O Hf O O O O O O Hf Hf O Hf O O O O O Hf Hf Hf O O Hf O Hf O O Hf O O O O O Dy Al O O O Al O Al Al Dy O O O O O Dy Dy O", "tags": "10110100000110001001000101100101011111111000110110010101111011101001000121111222212212211111221112221112111221121212212121112112121222221221122211111111111111111111", "positions_angstrom": [[5.116, 8.594, 13.873], [8.428, 9.501, 7.455], [1.118, 2.452, 9.71], [1.093, 6.082, 13.183], [6.46, 1.243, 5.978], [7.177, 6.431, 15.12], [7.334, 5.438, 5.695], [0.918, 10.482, 6.492], [5.293, 10.36, 8.223], [8.407, 6.592, 6.153], [3.147, 2.494, 6.061], [9.438, 4.792, 12.795], [5.52, 8.167, 12.364], [2.041, 4.934, 6.031], [6.105, 4.55, 7.945], [6.341, 0.931, 7.571], [5.433, 10.344, 9.823], [0.314, 2.493, 8.305], [7.405, 8.448, 8.15], [2.178, 9.54, 9.999], [0.814, 1.424, 7.215], [8.409, 8.034, 5.323], [5.873, 8.886, 7.762], [5.061, 5.36, 10.082], [0.693, 5.272, 6.899], [6.839, 9.889, 10.527], [4.827, 1.383, 12.246], [3.574, 0.929, 6.106], [9.287, 2.164, 8.698], [5.364, 2.828, 9.879], [3.861, 0.274, 7.582], [9.735, 7.508, 16.338], [2.281, 0.068, 5.594], [0.681, 9.492, 9.312], [2.701, 8.407, 11.029], [0.431, 5.047, 12.131], [2.063, 8.727, 12.502], [0.923, 6.651, 9.653], [9.146, 1.383, 10.119], [8.39, 3.589, 12.224], [9.598, 8.85, 15.399], [7.872, 6.982, 7.646], [10.147, 10.115, 5.544], [5.003, 0.852, 5.308], [6.644, 9.268, 11.994], [0.07, 8.032, 9.706], [0.218, 3.897, 7.564], [4.687, 2.721, 11.406], [1.865, 1.143, 12.085], [9.927, 5.966, 6.128], [1.153, 6.205, 8.127], [5.141, 4.02, 12.328], [7.592, 0.254, 5.318], [8.028, 9.192, 15.301], [3.555, 4.084, 8.072], [7.753, 0.689, 10.482], [2.347, 6.96, 10.411], [7.821, 2.942, 13.552], [1.764, 2.476, 11.224], [6.264, 4.364, 6.313], [5.9, 5.169, 11.471], [10.232, 0.137, 9.964], [0.21, 5.558, 10.608], [4.898, 4.13, 8.985], [9.226, 2.532, 11.294], [6.743, 2.852, 5.863], [3.355, 4.049, 6.446], [3.202, 3.103, 10.92], [0.94, 9.397, 7.696], [4.732, 4.597, 5.758], [8.635, 9.6, 5.845], [7.515, 8.636, 9.737], [4.472, 9.522, 21.876], [7.709, 6.335, 17.884], [0.583, 7.885, 19.503], [5.956, 3.555, 18.496], [10.226, 3.953, 17.512], [7.241, 0.775, 23.636], [1.943, 9.52, 21.67], [0.701, 2.522, 23.259], [7.24, 7.778, 23.648], [2.128, 7.818, 15.204], [7.24, 4.27, 23.642], [4.797, 4.276, 23.685], [6.254, 8.19, 15.495], [4.797, 7.77, 23.687], [4.476, 2.524, 21.871], [8.292, 7.711, 20.06], [8.36, 0.761, 20.134], [8.027, 4.401, 20.073], [0.802, 3.915, 19.373], [5.875, 8.088, 19.529], [5.946, 2.522, 23.265], [9.719, 9.521, 21.879], [2.675, 5.86, 16.095], [2.547, 6.432, 17.912], [7.349, 2.525, 19.534], [4.799, 0.774, 23.687], [7.192, 6.03, 21.687], [5.944, 9.522, 23.268], [2.791, 9.198, 17.729], [3.194, 4.417, 19.929], [9.792, 0.816, 17.469], [0.695, 6.022, 23.261], [1.904, 2.189, 19.292], [1.925, 9.448, 19.605], [3.516, 2.428, 18.169], [3.358, 7.772, 22.156], [5.94, 6.023, 23.268], [8.716, 9.55, 18.093], [3.07, 0.629, 20.085], [8.605, 7.774, 22.17], [8.857, 2.513, 18.213], [7.19, 9.524, 21.683], [6.839, 6.125, 19.638], [4.474, 6.024, 21.868], [10.053, 4.276, 23.689], [0.306, 9.833, 16.069], [1.994, 7.775, 23.634], [6.16, 0.829, 18.862], [9.721, 6.026, 21.875], [1.555, 5.877, 19.592], [7.179, 9.71, 19.469], [0.693, 0.455, 19.065], [3.36, 4.273, 22.153], [3.21, 0.134, 15.369], [3.968, 4.461, 16.635], [1.947, 2.525, 21.67], [5.09, 5.832, 18.625], [1.994, 4.269, 23.627], [4.383, 7.778, 18.2], [3.362, 0.772, 22.153], [8.608, 4.274, 22.168], [10.054, 0.774, 23.688], [9.723, 2.526, 21.875], [0.699, 9.52, 23.26], [3.189, 7.78, 20.004], [8.611, 0.773, 22.165], [1.994, 0.77, 23.624], [0.836, 4.988, 15.996], [9.401, 7.541, 18.362], [1.944, 6.029, 21.674], [10.052, 7.77, 23.692], [7.196, 2.528, 21.681], [4.687, 6.952, 16.251], [5.954, 6.625, 12.202], [6.244, 4.905, 16.534], [4.237, 4.104, 18.481], [0.814, 2.273, 17.372], [8.962, 1.326, 15.797], [10.343, 5.789, 18.395], [1.238, 7.748, 13.667], [1.102, 3.62, 12.17], [7.881, 2.561, 15.267], [2.148, 9.438, 16.09], [4.929, 1.151, 17.035], [6.245, 2.532, 15.929], [5.597, 9.249, 17.116], [4.266, 8.535, 11.388], [10.096, 8.231, 13.974], [8.589, 4.131, 16.04], [3.392, 0.138, 13.178], [9.31, 5.838, 14.887], [7.4, 4.532, 11.325]]}, "structure_after_r2SCAN": {"cell_angstrom": [10.5, 10.5, 29.0], "elements": "O O O O Si O O Si Si Si O O Si O O O O Si Si O O O O O Si Si O Si O O O O O Si Si Si O Si Si Si Si O O O O O O Si O O O O O O O O O O Si Si Si O O Si O O Si O O O Si O O O O O Hf O O Hf O O O O Hf O O O O O O O Hf O Hf O Hf O O Hf O O Hf Hf Hf Hf O Hf Hf O O Hf O O Hf O O O O O O Hf Hf O Hf O O O O O Hf Hf Hf O O Hf O Hf O O Hf O O O O O Dy Al O O O Al O Al Al Dy O O O O O Dy Dy O", "tags": "10110100000110001001000101100101011111111000110110010101111011101001000121111222212212211111221112221112111221121212212121112112121222221221122211111111111111111111", "positions_angstrom": [[4.863, 8.589, 13.864], [8.428, 9.501, 7.455], [1.122, 2.454, 9.696], [1.089, 5.974, 13.204], [6.46, 1.243, 5.978], [6.504, 6.157, 14.848], [7.334, 5.438, 5.695], [0.918, 10.482, 6.492], [5.293, 10.36, 8.223], [8.407, 6.592, 6.153], [3.147, 2.494, 6.061], [9.334, 4.803, 12.679], [5.395, 8.217, 12.386], [2.041, 4.934, 6.031], [6.105, 4.55, 7.945], [6.341, 0.931, 7.571], [5.4, 10.333, 9.82], [0.314, 2.493, 8.305], [7.405, 8.448, 8.15], [2.124, 9.554, 9.982], [0.814, 1.424, 7.215], [8.409, 8.034, 5.323], [5.873, 8.886, 7.762], [4.972, 5.39, 10.034], [0.693, 5.272, 6.899], [6.791, 9.866, 10.543], [4.718, 1.408, 12.287], [3.574, 0.929, 6.106], [9.287, 2.164, 8.698], [5.296, 2.834, 9.908], [3.861, 0.274, 7.582], [9.191, 7.292, 16.062], [2.281, 0.068, 5.594], [0.637, 9.482, 9.303], [2.606, 8.416, 11.016], [0.375, 4.98, 12.137], [1.857, 8.67, 12.442], [0.92, 6.634, 9.652], [9.092, 1.362, 10.094], [8.264, 3.644, 12.08], [9.108, 8.63, 15.102], [7.872, 6.982, 7.646], [10.147, 10.115, 5.544], [5.003, 0.852, 5.308], [6.545, 9.289, 12.017], [0.045, 8.008, 9.7], [0.218, 3.897, 7.564], [4.62, 2.746, 11.443], [1.793, 1.078, 12.009], [9.927, 5.966, 6.128], [1.153, 6.205, 8.127], [5.107, 4.077, 12.3], [7.592, 0.254, 5.318], [7.528, 8.908, 15.032], [3.555, 4.084, 8.072], [7.71, 0.662, 10.474], [2.351, 6.965, 10.37], [7.585, 3.116, 13.408], [1.717, 2.451, 11.225], [6.264, 4.364, 6.313], [5.817, 5.236, 11.414], [10.179, 0.122, 9.942], [0.243, 5.528, 10.614], [4.898, 4.13, 8.985], [9.117, 2.545, 11.241], [6.743, 2.852, 5.863], [3.355, 4.049, 6.446], [3.13, 3.16, 11.003], [0.94, 9.397, 7.696], [4.732, 4.597, 5.758], [8.635, 9.6, 5.845], [7.49, 8.626, 9.746], [3.551, 9.314, 21.6], [6.789, 6.412, 17.5], [-0.237, 7.732, 19.18], [5.045, 3.184, 18.064], [9.402, 3.741, 17.345], [6.32, 0.568, 23.36], [1.022, 9.312, 21.394], [-0.22, 2.314, 22.982], [6.32, 7.57, 23.372], [1.591, 7.769, 15.112], [6.319, 4.063, 23.366], [3.876, 4.068, 23.409], [5.793, 7.904, 15.552], [3.876, 7.562, 23.411], [3.555, 2.316, 21.595], [7.474, 7.524, 19.763], [7.416, 0.513, 19.85], [7.089, 4.196, 19.727], [-0.046, 3.738, 19.158], [4.971, 7.802, 19.458], [5.025, 2.315, 22.989], [8.798, 9.314, 21.603], [1.861, 5.659, 15.762], [1.752, 6.207, 17.608], [6.467, 2.267, 19.257], [3.878, 0.567, 23.411], [6.271, 5.823, 21.411], [5.023, 9.314, 22.992], [2.143, 9.052, 17.549], [2.343, 4.245, 19.658], [8.974, 0.605, 17.2], [-0.226, 5.815, 22.985], [1.036, 2.003, 19.053], [1.116, 9.274, 19.338], [2.606, 2.305, 17.901], [2.437, 7.564, 21.88], [5.019, 5.815, 22.992], [7.899, 9.372, 17.802], [2.213, 0.459, 19.819], [7.684, 7.566, 21.893], [8.036, 2.262, 18.004], [6.269, 9.316, 21.407], [6.058, 5.979, 19.362], [3.554, 5.816, 21.592], [9.132, 4.068, 23.413], [-0.304, 9.688, 15.849], [1.073, 7.568, 23.358], [5.267, 0.644, 18.581], [8.8, 5.818, 21.599], [0.724, 5.736, 19.307], [6.241, 9.456, 19.104], [-0.149, 0.238, 18.808], [2.44, 4.066, 21.877], [2.692, 0.063, 15.259], [3.155, 4.278, 16.319], [1.026, 2.317, 21.394], [4.33, 5.545, 18.383], [1.073, 4.061, 23.351], [3.602, 7.52, 17.993], [2.442, 0.565, 21.877], [7.688, 4.067, 21.892], [9.133, 0.566, 23.412], [8.802, 2.318, 21.599], [-0.222, 9.312, 22.984], [2.285, 7.512, 19.737], [7.69, 0.566, 21.889], [1.073, 0.562, 23.348], [0.047, 4.77, 15.795], [8.612, 7.414, 18.061], [1.024, 5.821, 21.398], [9.131, 7.563, 23.416], [6.275, 2.32, 21.405], [4.057, 6.77, 16.057], [5.836, 6.695, 12.119], [5.424, 4.726, 16.244], [3.381, 3.939, 18.211], [-0.015, 2.074, 17.144], [8.159, 1.16, 15.532], [9.441, 5.606, 18.177], [0.892, 7.697, 13.51], [0.977, 3.523, 12.199], [7.205, 2.488, 15.014], [1.558, 9.376, 15.923], [4.173, 1.286, 16.796], [5.513, 2.498, 15.481], [5.104, 8.913, 17.19], [4.144, 8.645, 11.421], [9.706, 8.086, 13.684], [7.802, 3.981, 15.958], [3.266, 0.068, 13.143], [8.602, 5.581, 14.728], [7.32, 4.628, 11.18]]}, "notes_on_the_results": {"known_limit": "Where our DFT code holds a lanthanide's 4f shell in the core, it uses pslibrary's PAW files with an added f projector. That projector was set by agreement with VASP, so a repeat in VASP isn't wholly independent. "}, "run_times": ["melt and quench of 2 cells with the learned potential PET-MAD, 64 runs (164 atoms): 2,225 to 6,183 s each on 4 vCPUs (AMD EPYC, Intel Xeon).", "r²SCAN relaxation in our DFT code, 128 runs (164 atoms): 113 to 864 s each on 16 vCPUs (AMD EPYC, Intel Xeon).", "HSE06 single point in our DFT code, 4 runs (164 atoms): 510 to 821 s each on 16 vCPUs (AMD EPYC, Intel Xeon)."]}